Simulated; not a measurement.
{"formula": "ZnVP2O7", "space_group": "P2_1/c", "property": "orbital make-up of the electronic states", "method": {"name": "r²SCAN+U (U = 1 eV on V), with Löwdin's projections of the states", "program": "our DFT code", "known_error": "In our tests on eleven compounds of Cr to Ni, VASP's U, which acts on other orbitals than our DFT code's, gave the d states 1 to 9 points more of the valence edge, in one made the lowest empty state another band's, and moved the d states' centre up by up to 0.4 eV and the anion's p down by up to 0.6 in the five where those were compared, while another choice of orbitals often changes a share by 10 to 60% of itself."}, "notes": ["Our DFT code projects the states on free atoms' orbitals, made orthogonal by Löwdin's method, and our own script averages over energy, so counts and shares are approximate.", "A shell's centre is the mean energy of the middle 80% of its filled states, over all its element's atoms, and its marks are the means around their 10% and 90% points. Its count includes its share of the bonds, so a formally empty shell has one too.", "What a shell has below the lowest energy that is counted, as in the 2s bands of N, O and F, is left out, so its count can be short.", "In our tests against measurement (in arXiv:1505.05245 and arXiv:2007.11150), r²SCAN put the d states of Zn and Cd 1.6 to 3.2 eV too high.", "Energies are from the valence-band top, and states are counted down to −12 eV, or −17 for Zn 3d. A shell may have gaps between its marks, so its centre is a mean and needn't be a level. Weight in a distant band can pull a mark far out, and the centre too.", "The U lowers the filled states of the shell that it acts on and raises the empty ones, so these figures depend on its size.", "The shares of the highest filled and the lowest empty state are means over any states that are degenerate with them. Those within 0.3 eV can differ, since a flatter band nearby can outweigh that state.", "The remaining notes are on the crystal's structure and ground state.", "In our tests on oxides, the gap in r²SCAN with a U missed measured ones by 0.5 eV on average, and was about as often too wide as too narrow.", "r²SCAN+U can choose the wrong magnetic order, or give one to a crystal that really has none."], "caution": "Some of these results are doubtful; see the notes after them.", "values": {"filled_shells": {"Zn 3d": {"electrons_per_atom": 10.0, "centre_eV": -6.75, "lower_mark_eV": -8.2, "upper_mark_eV": -4.8}, "V 3d": {"electrons_per_atom": 3.4, "centre_eV": -0.68, "lower_mark_eV": -6.0, "upper_mark_eV": 0.0}, "P 3p": {"electrons_per_atom": 1.0, "centre_eV": -8.0, "lower_mark_eV": -9.8, "upper_mark_eV": -5.0}, "O 2p": {"electrons_per_atom": 4.9, "centre_eV": -5.82, "lower_mark_eV": -9.2, "upper_mark_eV": -3.5}}, "shares_within_0.3_eV_of_the_valence_band_top_percent": {"V 3d": 91, "O 2p": 7, "P 3p": 1, "the rest": 2}, "shares_within_0.3_eV_of_the_conduction_band_bottom_percent": {"O 2p": 5, "V 3d": 2, "P 3p": 2, "the rest": 91}, "shares_of_the_highest_filled_state_percent": {"V 3d": 90, "O 2p": 8, "P 3p": 1, "the rest": 1}, "shares_of_the_lowest_empty_state_percent": {"O 2p": 3, "V 3d": 2, "P 3p": 1, "the rest": 94}}, "structure": {"cell": {"a": 7.031, "b": 8.447, "c": 9.036, "beta": 113}, "sites": [["Zn", "4e", 0.1949, 0.0562, 0.3122], ["V", "4e", 0.2654, 0.0747, 0.8938], ["P", "4e", 0.0312, 0.7199, 0.9679], ["P", "4e", 0.4359, 0.7305, 0.2533], ["O", "4e", 0.0177, 0.0896, 0.6584], ["O", "4e", 0.0507, 0.6171, 0.402], ["O", "4e", 0.1226, 0.2244, 0.4508], ["O", "4e", 0.2487, 0.666, 0.0965], ["O", "4e", 0.3833, 0.2371, 0.3009], ["O", "4e", 0.3798, 0.612, 0.801], ["O", "4e", 0.4719, 0.6009, 0.3784]], "relaxed_in": "r²SCAN+U (U = 1 eV on V)", "starting_structure": "a calculated one from the Materials Project"}, "ground_state": {"method": "r²SCAN+U", "program": "our DFT code", "energy_above_hull_meV_per_atom": 14, "magnetic_order": "antiferromagnetic"}, "notes_on_the_results": {"notes": ["The rest of the states lies in shells that aren't named, such as most elements' outer s, or in no orbital, as between the atoms. At the conduction-band bottom it is so large that the named shells are a poor description. Most metals' empty p shells aren't projected on, so their neighbours' counts and shares take in part of that weight.", "The remaining notes are on the crystal's structure and ground state.", "Learned potentials relaxed some other structures of this formula and put them higher, and DFT didn't calculate them, so one may still be lower."]}, "run_times": {"this_property": ["Our DFT code, r²SCAN+U single point with density of states (44 atoms, 36 k-points, 441-point k-mesh for the density of states, spin-polarised): 12 min on 16 vCPUs (AMD EPYC)."]}}